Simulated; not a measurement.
{"material": "amorphous SiO₂/largely crystalline HfO₂ with an oxide layer of 75% Sn and 25% Tc", "family": "dipole layers between amorphous silica and largely crystalline hafnia", "design": {"dopant": "Tc", "codopant": "Sn", "share": 75}, "added_cations_1e14_per_cm2": {"Sn": 5.44, "Tc": 1.81}, "method": "Learned potentials made this structure. NEP89 quenched the two films, and PET-MAD relaxed them, and then, with every mass set to 25 u, melted the middle of the stack at 5000 K, held it at 3200 K for 4.5 ps, cooled it to 1400 K in 9 ps and then to 100 K, and relaxed it. r²SCAN at 500 eV (PAW, Γ point, dipole correction) then relaxed it for up to 12 steps, towards 0.12 eV/Å. Atoms tagged 0 stayed where the potentials put them, and those tagged 2 moved as one body. The undoped stacks' and crystalline oxides' values were calculated beforehand in the DFT code, with the same PAW files. A threshold shift is the vacuum step of a blank, which is the same stack with a layer of HfO₂, less this stack's. In trials with Tc alone, no chain of bonds joined the silica to the hafnia in 8 of 11 cells. The shift of such a cell is that of two separate faces with the oxide between them, and not of a bonded gate stack.", "check_against_measurements": "This method missed its check: for six elements, differences between mean shifts were 0.32 V off, where 0.25 was allowed and predicting no change gives 0.44. That supports a large change's direction, and not its size. The other quantities are unchecked. No measured shift was compared for Sn. No measured shift was compared for Tc.", "limits": "There is no silicon channel, gate metal or fixed charge, and the layer was put at the interface by hand. The potentials have no explicit long-range electrostatics. PET-MAD's energies favour large dipoles more than r²SCAN's do, so it probably exaggerates differences between layers. The slab's free faces can set its gap. The melt's height is fixed by an assumed volume for each oxide, which the added thickness mostly repeats.", "note": "This is one small glass. Its step scatters from glass to glass by 0.6 to 1.2 V, depending on the layer, so only the mean of many is a prediction. A state's shares are as the DFT code divides it among the atoms, and another division would give other shares.", "zero_of_the_shifts": "The blank only adds HfO₂ to HfO₂, which should shift nothing, yet its vacuum step lies 0.26 ± 0.05 V from that of the stack with no layer, for an unknown cause. So the zero of these shifts is unsure by about that much, and those from the blank were mostly more negative than the measured ones.", "threshold_shift_of_all_cells_V": {"mean": 0.016, "standard_error": 0.079, "cells": 110, "mean_from_the_stack_with_no_layer": 0.303}, "r2SCAN": {"vacuum_step_hafnia_less_silica_eV": -1.304, "slab_gap_eV": 1.244, "highest_filled_state_shares": {"Si": 0.0, "O": 0.95, "Hf": 0.05, "Sn": 0.0, "Tc": 0.0}, "lowest_empty_state_shares": {"Si": 0.0, "O": 0.49, "Hf": 0.02, "Sn": 0.02, "Tc": 0.47}, "threshold_shift_V": 0.143, "largest_force_left_eV_per_angstrom": 0.082, "dopants": {"Sn": {"effective_coordination_number": 5.0, "oxygen_bond_angstrom": 2.034, "share_of_its_oxygens_on_Si": 0.15, "share_of_its_oxygens_on_Hf": 0.78}, "Tc": {"effective_coordination_number": 3.87, "oxygen_bond_angstrom": 1.729, "share_of_its_oxygens_on_Si": 0.0, "share_of_its_oxygens_on_Hf": 0.62}}, "Si_O_Si_bridges": 46, "oxygens_on_one_Si": 4, "O_O_bonds": 0}, "structure_from_the_learned_potentials": {"cell_angstrom": [10.5, 10.5, 31.0], "elements": "Si Si O O Si O Si O Si Si O O O O O O Si O O Si O O Si O O O O O Si O O O O Si O O Si Si O O Si O Si Si O O Si Si O O O O O O Si O O O O O O O Si O O Si O Si Si O O Si O O O O O O Hf O Hf O O O Hf O O O O O O O Hf O O Hf O O O Hf O Hf Hf Hf Hf O Hf O Hf Hf O Hf O O O O O Hf O O Hf Hf O O Hf Hf O O O O O O O O O Hf Hf O O O Hf O Hf Hf O Sn O O O Tc O O O O Sn O O O Sn Sn O O O Sn O O O O O Tc Sn", "tags": "010100001110000111011110010011111110011000011100010101100011100111101110222111122111211111221222111121221221211221212112212121111211122211211112111111111111111111111111111", "positions_angstrom": [[4.026, 0.804, 6.426], [8.913, 4.516, 10.75], [7.85, 9.579, 5.58], [8.12, 5.866, 10.257], [6.425, 9.243, 6.338], [7.815, 1.216, 8.794], [9.622, 6.257, 6.255], [5.628, 2.714, 9.073], [5.025, 7.914, 11.082], [2.665, 2.593, 10.868], [9.672, 4.406, 12.209], [0.784, 2.546, 5.735], [5.471, 4.987, 5.786], [0.204, 5.222, 5.555], [9.85, 6.064, 7.874], [6.087, 7.607, 9.893], [6.965, 2.148, 9.835], [1.822, 10.001, 9.894], [6.724, 6.075, 7.847], [6.719, 6.184, 9.464], [10.223, 4.354, 9.823], [3.522, 3.895, 10.452], [0.794, 4.301, 12.534], [9.876, 7.841, 5.908], [8.093, 5.905, 5.746], [4.571, 9.469, 11.017], [2.8, 4.302, 5.674], [1.184, 4.244, 7.748], [7.259, 7.316, 13.15], [6.487, 1.348, 11.146], [1.575, 6.238, 9.435], [2.091, 2.026, 9.477], [1.474, 2.943, 11.909], [4.706, 4.024, 9.363], [5.684, 5.096, 10.024], [3.598, 0.368, 7.959], [8.024, 10.09, 8.703], [2.12, 6.645, 10.914], [0.763, 5.078, 19.019], [4.524, 2.376, 6.27], [1.084, 0.961, 6.038], [5.212, 10.276, 5.954], [9.383, 9.387, 6.15], [8.8, 9.458, 11.734], [0.956, 4.308, 14.138], [3.718, 1.521, 11.431], [1.238, 4.073, 6.136], [2.177, 0.593, 8.748], [4.113, 4.438, 7.927], [6.002, 0.405, 18.811], [6.049, 7.687, 5.939], [3.703, 6.972, 10.923], [2.629, 0.649, 5.558], [8.291, 9.543, 10.194], [6.695, 0.958, 12.704], [6.734, 9.429, 7.94], [9.28, 9.691, 7.755], [1.032, 0.646, 7.626], [7.933, 3.291, 10.429], [1.676, 5.515, 11.959], [1.307, 7.94, 11.391], [10.432, 10.447, 5.457], [4.257, 4.004, 6.37], [7.945, 10.426, 12.724], [7.422, 5.699, 13.38], [1.374, 9.534, 11.399], [10.353, 9.965, 11.786], [0.467, 5.274, 8.768], [4.012, 0.08, 12.081], [8.487, 7.969, 12.279], [2.504, 10.038, 12.484], [6.55, 6.152, 6.253], [5.461, 9.784, 24.731], [7.927, 8.364, 23.389], [2.911, 9.907, 24.844], [9.155, 10.025, 21.321], [3.225, 1.806, 14.709], [0.213, 1.304, 22.843], [9.729, 5.004, 17.547], [10.434, 9.935, 24.887], [9.763, 1.361, 24.535], [4.632, 2.657, 17.21], [0.204, 8.228, 22.869], [7.512, 9.469, 17.071], [9.53, 4.698, 24.402], [1.187, 6.418, 21.173], [5.812, 7.652, 12.465], [3.816, 6.577, 20.819], [3.339, 4.453, 19.371], [0.215, 4.686, 22.817], [3.022, 6.565, 24.772], [7.951, 4.513, 23.218], [4.991, 4.874, 20.655], [0.526, 3.024, 24.681], [8.396, 6.39, 24.862], [6.682, 9.969, 23.161], [8.79, 0.479, 18.877], [2.961, 10.094, 17.636], [8.31, 8.364, 19.438], [10.226, 1.158, 17.23], [5.49, 1.308, 22.926], [10.069, 8.274, 20.831], [4.166, 8.247, 24.283], [1.856, 3.02, 23.156], [4.164, 8.479, 17.373], [2.679, 8.274, 22.869], [1.567, 9.97, 23.238], [5.788, 5.215, 18.79], [4.218, 1.061, 24.535], [10.059, 1.222, 20.856], [1.181, 10.006, 21.235], [9.588, 8.04, 24.439], [0.336, 6.45, 24.743], [3.913, 10.065, 21.023], [2.756, 4.812, 22.928], [6.419, 10.033, 21.108], [5.743, 1.751, 25.543], [4.332, 4.639, 17.352], [5.358, 5.016, 22.739], [8.613, 2.97, 25.243], [6.892, 6.339, 23.345], [1.881, 3.028, 18.876], [8.002, 0.88, 23.814], [9.133, 2.932, 20.951], [4.285, 4.948, 24.437], [4.977, 8.276, 20.696], [3.268, 1.584, 19.618], [8.685, 5.045, 19.228], [5.876, 8.199, 18.728], [3.442, 3.025, 24.606], [0.869, 8.199, 19.269], [6.426, 6.557, 20.947], [0.31, 6.644, 16.695], [5.514, 6.777, 24.719], [2.696, 1.156, 23.014], [1.649, 6.474, 23.174], [2.254, 6.602, 19.444], [3.394, 8.431, 19.322], [5.974, 4.303, 25.223], [5.607, 3.008, 20.742], [2.359, 10.219, 19.618], [4.959, 9.853, 16.148], [10.091, 4.744, 20.825], [6.803, 2.818, 24.304], [5.453, 5.346, 15.911], [5.077, 1.168, 20.723], [3.438, 6.576, 17.63], [2.328, 4.185, 16.855], [10.285, 3.1, 17.797], [0.725, 8.136, 15.872], [9.142, 6.542, 21.278], [8.083, 6.4, 17.197], [8.616, 4.347, 15.758], [2.433, 8.249, 15.8], [7.24, 5.899, 15.402], [0.722, 1.04, 19.151], [7.146, 2.211, 13.651], [7.261, 7.798, 14.718], [1.766, 2.964, 15.339], [7.307, 6.54, 19.095], [0.075, 9.578, 16.625], [10.487, 1.921, 15.171], [5.411, 8.219, 22.684], [3.891, 1.011, 16.424], [1.247, 3.092, 20.908], [1.808, 1.722, 17.02], [0.148, 8.052, 14.313], [5.249, 0.316, 13.135], [8.366, 1.372, 16.503], [7.421, 9.862, 18.667], [8.562, 2.516, 14.958]]}, "structure_after_r2SCAN": {"cell_angstrom": [10.5, 10.5, 31.0], "elements": "Si Si O O Si O Si O Si Si O O O O O O Si O O Si O O Si O O O O O Si O O O O Si O O Si Si O O Si O Si Si O O Si Si O O O O O O Si O O O O O O O Si O O Si O Si Si O O Si O O O O O O Hf O Hf O O O Hf O O O O O O O Hf O O Hf O O O Hf O Hf Hf Hf Hf O Hf O Hf Hf O Hf O O O O O Hf O O Hf Hf O O Hf Hf O O O O O O O O O Hf Hf O O O Hf O Hf Hf O Sn O O O Tc O O O O Sn O O O Sn Sn O O O Sn O O O O O Tc Sn", "tags": "010100001110000111011110010011111110011000011100010101100011100111101110222111122111211111221222111121221221211221212112212121111211122211211112111111111111111111111111111", "positions_angstrom": [[4.026, 0.804, 6.426], [8.868, 4.508, 10.73], [7.85, 9.579, 5.58], [8.078, 5.858, 10.252], [6.425, 9.243, 6.338], [7.815, 1.216, 8.794], [9.622, 6.257, 6.255], [5.628, 2.714, 9.073], [4.954, 7.919, 11.079], [2.624, 2.596, 10.857], [9.602, 4.419, 12.2], [0.784, 2.546, 5.735], [5.471, 4.987, 5.786], [0.204, 5.222, 5.555], [9.85, 6.064, 7.874], [6.026, 7.6, 9.902], [6.945, 2.126, 9.824], [1.77, 10.022, 9.9], [6.724, 6.075, 7.847], [6.68, 6.189, 9.461], [10.19, 4.364, 9.817], [3.52, 3.876, 10.465], [0.718, 4.289, 12.523], [9.876, 7.841, 5.908], [8.093, 5.905, 5.746], [4.46, 9.46, 10.969], [2.8, 4.302, 5.674], [1.184, 4.244, 7.748], [7.143, 7.295, 13.164], [6.401, 1.249, 11.058], [1.589, 6.197, 9.454], [2.094, 2.036, 9.452], [1.402, 2.958, 11.854], [4.694, 4.013, 9.362], [5.651, 5.1, 10.025], [3.598, 0.368, 7.959], [8.024, 10.09, 8.703], [2.07, 6.628, 10.942], [0.324, 4.832, 18.893], [4.524, 2.376, 6.27], [1.084, 0.961, 6.038], [5.212, 10.276, 5.954], [9.383, 9.387, 6.15], [8.722, 9.434, 11.742], [0.855, 4.196, 14.125], [3.617, 1.5, 11.474], [1.238, 4.073, 6.136], [2.177, 0.593, 8.748], [4.113, 4.438, 7.927], [5.41, 0.167, 18.691], [6.049, 7.687, 5.939], [3.646, 6.958, 10.976], [2.629, 0.649, 5.558], [8.25, 9.521, 10.193], [6.566, 0.895, 12.619], [6.734, 9.429, 7.94], [9.28, 9.691, 7.755], [1.032, 0.646, 7.626], [7.905, 3.254, 10.463], [1.612, 5.528, 12.019], [1.215, 7.922, 11.337], [10.432, 10.447, 5.457], [4.257, 4.004, 6.37], [7.869, 10.431, 12.717], [7.192, 5.666, 13.35], [1.289, 9.512, 11.377], [10.275, 9.935, 11.806], [0.467, 5.274, 8.768], [3.9, 0.035, 12.067], [8.377, 7.954, 12.304], [2.412, 9.974, 12.482], [6.55, 6.152, 6.253], [4.788, 9.523, 24.637], [7.254, 8.104, 23.295], [2.238, 9.646, 24.75], [8.618, 9.746, 21.136], [2.961, 1.565, 14.656], [-0.447, 1.034, 22.748], [9.318, 4.734, 17.438], [9.761, 9.674, 24.794], [9.09, 1.1, 24.441], [4.297, 2.416, 17.14], [-0.506, 7.923, 22.737], [6.99, 9.387, 16.932], [8.857, 4.437, 24.308], [0.609, 6.237, 21.042], [5.727, 7.726, 12.481], [3.311, 6.286, 20.739], [2.902, 4.181, 19.291], [-0.482, 4.48, 22.679], [2.35, 6.304, 24.678], [7.278, 4.252, 23.124], [4.508, 4.597, 20.578], [-0.147, 2.763, 24.587], [7.723, 6.129, 24.768], [6.01, 9.708, 23.068], [8.179, 0.337, 18.794], [2.642, 9.855, 17.588], [7.848, 8.21, 19.241], [9.87, 0.909, 17.051], [4.818, 1.048, 22.832], [9.603, 8.042, 20.632], [3.493, 7.986, 24.189], [1.183, 2.759, 23.062], [3.777, 8.19, 17.296], [2.006, 8.013, 22.775], [0.894, 9.71, 23.144], [5.407, 5.0, 18.787], [3.545, 0.8, 24.441], [9.527, 0.924, 20.706], [0.616, 9.751, 21.126], [8.915, 7.779, 24.346], [-0.337, 6.189, 24.65], [3.344, 9.772, 20.898], [2.083, 4.551, 22.834], [5.847, 9.776, 21.008], [5.07, 1.49, 25.449], [4.021, 4.411, 17.296], [4.715, 4.711, 22.656], [7.94, 2.709, 25.15], [6.219, 6.078, 23.251], [1.462, 2.763, 18.718], [7.329, 0.619, 23.72], [8.587, 2.622, 20.877], [3.612, 4.687, 24.343], [4.465, 8.006, 20.584], [2.728, 1.313, 19.53], [8.204, 4.498, 19.03], [5.437, 7.986, 18.667], [2.769, 2.764, 24.512], [0.444, 8.018, 19.108], [5.922, 6.314, 20.963], [-0.137, 6.429, 16.536], [4.841, 6.516, 24.625], [2.023, 0.895, 22.92], [0.976, 6.214, 23.08], [1.805, 6.309, 19.36], [2.909, 8.115, 19.208], [5.301, 4.042, 25.129], [5.068, 2.711, 20.652], [1.827, 9.88, 19.489], [4.523, 9.523, 16.0], [9.592, 4.348, 20.639], [6.13, 2.557, 24.21], [5.156, 5.205, 15.887], [4.501, 0.884, 20.604], [3.052, 6.277, 17.56], [2.006, 3.903, 16.825], [9.941, 2.834, 17.653], [0.366, 7.882, 15.716], [8.567, 6.272, 20.697], [7.721, 6.178, 17.228], [8.294, 4.194, 15.641], [2.074, 7.968, 15.76], [6.935, 5.799, 15.368], [0.209, 0.708, 18.988], [6.922, 2.222, 13.496], [7.169, 7.706, 14.754], [1.506, 2.732, 15.26], [7.036, 6.225, 19.195], [-0.292, 9.342, 16.425], [10.201, 1.771, 15.011], [4.744, 7.975, 22.596], [3.581, 0.74, 16.374], [0.68, 2.841, 20.767], [1.438, 1.443, 16.903], [-0.065, 7.785, 14.116], [5.153, 0.24, 13.102], [8.048, 1.162, 16.292], [6.885, 9.667, 18.547], [8.308, 2.39, 14.82]]}, "run_times": ["melt and quench of 2 cells with the learned potential PET-MAD, 64 runs (171 atoms): 4,347 to 7,940 s each on 4 vCPUs (AMD EPYC).", "r²SCAN relaxation, 126 runs (171 atoms): 133 to 1,594 s each on 16 vCPUs (AMD EPYC, Intel Xeon).", "HSE06 single point, 4 runs (171 atoms): 742 to 1,314 s each on 16 vCPUs (AMD EPYC)."]}